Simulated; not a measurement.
{"material": "amorphous SiO₂/largely crystalline HfO₂ with an oxide layer of Li", "family": "dipole layers between amorphous silica and largely crystalline hafnia", "design": {"dopant": "Li", "codopant": null, "share": 50}, "added_cations_1e14_per_cm2": {"Li": 7.26}, "method": "Learned potentials made this structure. NEP89 quenched the two films, and PET-MAD relaxed them, and then, with every mass set to 25 u, melted the middle of the stack at 5000 K, held it at 3200 K for 4.5 ps, cooled it to 1400 K in 9 ps and then to 100 K, and relaxed it. r²SCAN at 500 eV (PAW, Γ point, dipole correction) then relaxed it for up to 12 steps, towards 0.12 eV/Å. Atoms tagged 0 stayed where the potentials put them, and those tagged 2 moved as one body. The undoped stacks' and crystalline oxides' values were calculated beforehand in the DFT code, with the same PAW files. A threshold shift is the vacuum step of a blank, which is the same stack with a layer of HfO₂, less this stack's.", "check_against_measurements": "This method missed its check: for six elements, differences between mean shifts were 0.32 V off, where 0.25 was allowed and predicting no change gives 0.44. That supports a large change's direction, and not its size. The other quantities are unchecked. No measured shift was compared for Li.", "limits": "There is no silicon channel, gate metal or fixed charge, and the layer was put at the interface by hand. The potentials have no explicit long-range electrostatics. PET-MAD's energies favour large dipoles more than r²SCAN's do, so it probably exaggerates differences between layers. The slab's free faces can set its gap. The melt's height is fixed by an assumed volume for each oxide, which the added thickness mostly repeats.", "note": "This is one small glass. Its step scatters from glass to glass by 0.6 to 1.2 V, depending on the layer, so only the mean of many is a prediction. A state's shares are as the DFT code divides it among the atoms, and another division would give other shares.", "zero_of_the_shifts": "The blank only adds HfO₂ to HfO₂, which should shift nothing, yet its vacuum step lies 0.26 ± 0.05 V from that of the stack with no layer, for an unknown cause. So the zero of these shifts is unsure by about that much, and those from the blank were mostly more negative than the measured ones.", "threshold_shift_of_all_cells_V": {"mean": -0.852, "standard_error": 0.079, "cells": 126, "mean_from_the_stack_with_no_layer": -0.586}, "r2SCAN": {"vacuum_step_hafnia_less_silica_eV": -0.721, "slab_gap_eV": 4.57, "highest_filled_state_shares": {"O": 0.95, "Si": 0.0, "Hf": 0.05, "Li": 0.0}, "lowest_empty_state_shares": {"O": 0.4, "Si": 0.0, "Hf": 0.6, "Li": 0.0}, "threshold_shift_V": -0.229, "largest_force_left_eV_per_angstrom": 0.085, "dopants": {"Li": {"effective_coordination_number": 2.66, "oxygen_bond_angstrom": 1.903, "share_of_its_oxygens_on_Si": 0.47, "share_of_its_oxygens_on_Hf": 0.63}}, "Si_O_Si_bridges": 44, "oxygens_on_one_Si": 8, "O_O_bonds": 0}, "structure_from_the_learned_potentials": {"cell_angstrom": [10.5, 10.5, 28.0], "elements": "O O O O Si O O Si O O O Si O O Si O O Si O O O O O O O O O O Si O Si O Si O O Si O Si O O O O Si O Si O O Si O O Si Si Si O O Si O O O O O Si Si O Si Si O Si Si Si O O O O O O O O O O Hf Hf Hf Hf Hf O Hf O O Hf Hf O O O O O O O O Hf O O O Hf Hf O Hf O O Hf Hf O Hf O O Hf O O O O O O Hf O O Hf Hf Hf O O Hf Hf Hf O Hf O O O O O O O O O O O Li Li O O Li Li Li Li Li Li", "tags": "010000101011000010001100101101100111011101101010101010001111111000110110212121212221211122121222221122121221111222212111122112112111222211111221111111111111", "positions_angstrom": [[1.927, 1.31, 7.864], [1.557, 7.303, 13.867], [3.949, 4.829, 6.093], [0.362, 1.265, 5.743], [1.901, 1.433, 6.231], [4.692, 8.739, 5.609], [7.432, 6.888, 13.044], [2.369, 4.428, 6.223], [1.611, 1.727, 12.403], [0.579, 6.617, 7.667], [10.069, 3.523, 12.261], [4.443, 4.704, 11.588], [9.398, 4.539, 7.444], [5.057, 4.369, 8.294], [8.849, 8.543, 6.288], [2.846, 0.21, 5.717], [0.699, 9.305, 12.295], [0.757, 1.27, 8.98], [10.086, 7.746, 5.567], [2.122, 8.178, 6.088], [9.56, 0.977, 11.751], [9.434, 5.522, 14.995], [7.41, 8.107, 5.656], [7.438, 3.297, 8.669], [5.36, 2.213, 9.771], [5.612, 6.641, 6.902], [4.759, 7.869, 9.668], [2.339, 8.128, 10.64], [5.364, 5.053, 6.863], [3.428, 3.439, 11.427], [4.261, 3.883, 14.44], [6.166, 9.104, 7.727], [8.04, 3.655, 7.192], [4.177, 0.976, 11.805], [0.027, 5.192, 9.729], [8.916, 8.491, 9.419], [9.86, 1.13, 8.176], [0.186, 2.186, 11.705], [8.179, 9.21, 12.255], [0.497, 2.426, 10.084], [2.357, 2.89, 5.669], [8.406, 9.987, 9.834], [8.361, 7.587, 11.953], [6.804, 4.389, 6.382], [3.183, 2.134, 12.367], [1.598, 4.3, 7.678], [4.39, 8.045, 12.399], [5.981, 8.136, 6.419], [6.916, 0.95, 11.57], [1.528, 5.65, 5.468], [5.464, 1.022, 10.833], [9.491, 1.085, 6.589], [5.981, 3.626, 9.379], [8.904, 10.156, 6.137], [3.611, 9.394, 7.915], [0.962, 7.053, 6.149], [9.913, 7.045, 12.254], [10.455, 8.342, 9.926], [8.092, 7.412, 10.352], [1.268, 0.042, 9.938], [5.866, 4.487, 10.769], [8.282, 0.076, 11.36], [3.863, 7.575, 10.99], [8.875, 8.168, 7.863], [4.966, 9.235, 8.806], [0.256, 5.11, 8.182], [3.626, 5.954, 10.997], [0.297, 8.057, 13.292], [3.306, 9.262, 6.315], [1.11, 9.168, 10.726], [5.374, 10.254, 9.907], [8.444, 2.309, 6.369], [2.602, 6.63, 22.47], [0.875, 8.336, 16.896], [2.598, 1.381, 22.473], [3.732, 2.44, 13.854], [6.1, 9.07, 22.528], [7.798, 0.162, 16.812], [4.347, 1.421, 20.518], [0.94, 0.261, 16.757], [9.6, 5.259, 20.998], [4.35, 2.674, 22.103], [0.851, 7.923, 22.1], [6.202, 4.315, 17.168], [7.849, 7.923, 22.1], [6.115, 0.208, 18.842], [0.854, 7.007, 18.487], [9.493, 0.457, 18.795], [7.849, 1.423, 20.518], [0.85, 2.673, 22.101], [9.732, 9.649, 17.271], [2.601, 9.071, 22.532], [0.882, 5.793, 16.872], [0.852, 4.144, 20.712], [0.846, 1.422, 20.516], [2.6, 3.822, 22.53], [9.599, 6.627, 22.47], [7.847, 6.673, 20.516], [6.406, 8.386, 15.086], [2.585, 9.482, 17.271], [6.098, 6.63, 22.47], [9.6, 3.819, 22.524], [2.706, 0.189, 18.877], [2.602, 0.009, 21.003], [6.012, 9.333, 16.778], [6.1, 1.381, 22.473], [6.1, 5.26, 20.999], [5.535, 3.67, 15.394], [8.18, 3.213, 17.288], [7.907, 6.972, 18.436], [8.091, 7.139, 15.026], [7.85, 9.396, 20.712], [6.1, 0.01, 21.003], [9.601, 9.067, 22.524], [6.101, 3.821, 22.527], [7.71, 1.473, 18.338], [4.348, 6.671, 20.513], [2.61, 8.051, 18.743], [6.134, 8.03, 18.324], [2.518, 5.514, 18.856], [4.389, 5.32, 17.132], [4.35, 4.144, 20.713], [4.35, 7.922, 22.1], [9.706, 8.33, 14.484], [4.721, 4.856, 13.182], [7.85, 2.674, 22.101], [4.348, 1.406, 18.409], [2.42, 4.412, 17.05], [4.35, 9.394, 20.714], [2.941, 4.505, 15.119], [9.633, 4.576, 16.766], [4.341, 6.877, 18.38], [9.602, 0.009, 21.001], [0.854, 9.396, 20.714], [2.6, 5.259, 21.0], [7.85, 4.146, 20.711], [3.014, 2.687, 17.769], [5.926, 2.697, 18.312], [6.22, 5.548, 18.895], [9.529, 5.54, 18.675], [0.617, 3.289, 16.681], [9.6, 1.377, 22.473], [0.849, 6.67, 20.516], [9.652, 8.194, 18.805], [7.566, 5.804, 16.675], [8.332, 8.176, 16.771], [3.37, 7.23, 13.774], [1.077, 1.438, 18.519], [4.384, 0.174, 16.774], [4.133, 8.179, 16.749], [9.455, 4.072, 10.552], [10.084, 5.006, 13.3], [0.806, 6.548, 10.564], [1.21, 1.794, 15.823], [0.726, 7.006, 15.495], [5.954, 8.307, 13.268]]}, "structure_after_r2SCAN": {"cell_angstrom": [10.5, 10.5, 28.0], "elements": "O O O O Si O O Si O O O Si O O Si O O Si O O O O O O O O O O Si O Si O Si O O Si O Si O O O O Si O Si O O Si O O Si Si Si O O Si O O O O O Si Si O Si Si O Si Si Si O O O O O O O O O O Hf Hf Hf Hf Hf O Hf O O Hf Hf O O O O O O O O Hf O O O Hf Hf O Hf O O Hf Hf O Hf O O Hf O O O O O O Hf O O Hf Hf Hf O O Hf Hf Hf O Hf O O O O O O O O O O O Li Li O O Li Li Li Li Li Li", "tags": "010000101011000010001100101101100111011101101010101010001111111000110110212121212221211122121222221122121221111222212111122112112111222211111221111111111111", "positions_angstrom": [[1.927, 1.31, 7.864], [1.584, 7.243, 13.805], [3.949, 4.829, 6.093], [0.362, 1.265, 5.743], [1.901, 1.433, 6.231], [4.692, 8.739, 5.609], [7.444, 7.032, 13.13], [2.369, 4.428, 6.223], [1.695, 1.736, 12.403], [0.579, 6.617, 7.667], [10.204, 3.568, 12.3], [4.496, 4.728, 11.594], [9.398, 4.539, 7.444], [5.057, 4.369, 8.294], [8.849, 8.543, 6.288], [2.846, 0.21, 5.717], [0.761, 9.297, 12.253], [0.757, 1.27, 8.98], [10.086, 7.746, 5.567], [2.122, 8.178, 6.088], [9.617, 1.04, 11.749], [9.469, 5.667, 15.053], [7.41, 8.107, 5.656], [7.438, 3.297, 8.669], [5.349, 2.225, 9.775], [5.612, 6.641, 6.902], [4.812, 7.862, 9.666], [2.389, 8.13, 10.588], [5.364, 5.053, 6.863], [3.48, 3.468, 11.47], [4.313, 4.033, 14.501], [6.166, 9.104, 7.727], [8.04, 3.655, 7.192], [4.31, 1.059, 11.948], [0.028, 5.191, 9.729], [8.938, 8.494, 9.425], [9.86, 1.13, 8.176], [0.274, 2.22, 11.709], [8.269, 9.286, 12.259], [0.554, 2.436, 10.083], [2.357, 2.89, 5.669], [8.474, 10.01, 9.822], [8.367, 7.66, 11.992], [6.804, 4.389, 6.382], [3.252, 2.192, 12.448], [1.598, 4.3, 7.678], [4.4, 8.02, 12.41], [5.981, 8.136, 6.419], [6.978, 0.98, 11.495], [1.528, 5.65, 5.468], [5.49, 1.042, 10.845], [9.491, 1.085, 6.589], [5.987, 3.629, 9.377], [8.904, 10.156, 6.137], [3.611, 9.394, 7.915], [0.962, 7.053, 6.149], [9.911, 7.073, 12.248], [10.484, 8.311, 9.905], [8.089, 7.462, 10.388], [1.267, 0.028, 9.908], [5.908, 4.494, 10.768], [8.357, 0.125, 11.338], [3.899, 7.576, 10.98], [8.875, 8.168, 7.863], [4.966, 9.235, 8.806], [0.256, 5.11, 8.182], [3.661, 5.955, 10.988], [0.353, 8.057, 13.25], [3.306, 9.262, 6.315], [1.147, 9.149, 10.684], [5.267, 10.274, 9.934], [8.444, 2.309, 6.369], [2.699, 6.986, 22.55], [0.985, 8.648, 16.964], [2.695, 1.737, 22.553], [3.712, 2.595, 13.952], [6.197, 9.426, 22.609], [7.895, 0.414, 16.916], [4.444, 1.777, 20.599], [1.025, 0.575, 16.851], [9.698, 5.615, 21.079], [4.447, 3.03, 22.183], [0.948, 8.279, 22.18], [6.268, 4.61, 17.236], [7.946, 8.279, 22.18], [6.199, 0.537, 18.924], [0.954, 7.326, 18.554], [9.594, 0.802, 18.878], [7.946, 1.779, 20.598], [0.947, 3.029, 22.181], [9.829, 9.952, 17.377], [2.698, 9.427, 22.612], [0.964, 6.102, 16.93], [0.949, 4.5, 20.792], [0.943, 1.778, 20.597], [2.698, 4.178, 22.61], [9.696, 6.983, 22.551], [7.944, 7.029, 20.596], [6.517, 8.632, 15.182], [2.678, 9.811, 17.368], [6.195, 6.986, 22.551], [9.697, 4.175, 22.604], [2.796, 0.539, 18.956], [2.7, 0.365, 21.084], [6.079, 9.65, 16.832], [6.197, 1.737, 22.553], [6.197, 5.616, 21.08], [5.57, 3.862, 15.49], [8.268, 3.5, 17.373], [8.016, 7.279, 18.503], [8.182, 7.355, 15.105], [7.947, 9.752, 20.793], [6.197, 0.366, 21.083], [9.698, 9.423, 22.604], [6.198, 4.177, 22.607], [7.801, 1.776, 18.426], [4.445, 7.027, 20.594], [2.704, 8.384, 18.829], [6.265, 8.358, 18.364], [2.626, 5.849, 18.916], [4.486, 5.663, 17.172], [4.447, 4.5, 20.793], [4.447, 8.278, 22.181], [9.829, 8.424, 14.46], [4.786, 4.921, 13.184], [7.948, 3.03, 22.181], [4.444, 1.733, 18.491], [2.527, 4.744, 17.105], [4.447, 9.75, 20.794], [3.038, 4.775, 15.151], [9.729, 4.849, 16.859], [4.447, 7.204, 18.454], [9.699, 0.365, 21.081], [0.951, 9.752, 20.794], [2.698, 5.615, 21.08], [7.947, 4.502, 20.792], [3.163, 3.04, 17.806], [6.025, 3.022, 18.406], [6.301, 5.877, 18.963], [9.628, 5.863, 18.761], [0.724, 3.579, 16.797], [9.697, 1.733, 22.553], [0.946, 7.026, 20.596], [9.754, 8.532, 18.907], [7.641, 6.08, 16.756], [8.555, 8.394, 16.802], [3.369, 6.958, 13.667], [1.115, 1.771, 18.593], [4.478, 0.505, 16.848], [4.23, 8.505, 16.846], [9.469, 4.176, 10.686], [10.169, 5.03, 13.426], [0.774, 6.544, 10.585], [1.298, 2.095, 15.913], [0.84, 7.321, 15.55], [5.902, 8.325, 13.402]]}, "run_times": ["melt and quench of 2 cells with the learned potential PET-MAD, 64 runs (156 atoms): 1,979 to 5,468 s each on 4 vCPUs (AMD EPYC, Intel Xeon).", "r²SCAN relaxation, 126 runs (156 atoms): 79 to 797 s each on 16 vCPUs (AMD EPYC, Intel Xeon).", "HSE06 single point, 4 runs (156 atoms): 360 to 636 s each on 16 vCPUs (AMD EPYC, Intel Xeon)."]}